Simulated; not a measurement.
{"formula": "BiCrO3", "space_group": "R3m", "property": "refractive index and optical absorption", "method": {"name": "r²SCAN+U by independent particles, moved to HSE06's gap, without excitons, local fields, phonons or spin–orbit coupling", "program": "dft", "known_error": "We have no test on magnets, and in our tests on 54 other crystals with direct gaps over 1.2 eV, it missed the refractive index measured below the gap by 3% on average."}, "notes": ["In a magnet one shift for all transitions is crude, and those within an ion's own shell, which colour many such crystals, are missing. If p, d or f levels of Bi form a band edge, spin–orbit coupling mixes them, which can brighten a weak or forbidden transition, though not one that parity forbids, and can shrink the spread between polarisations.", "Spin–orbit coupling, which is left out, narrows the band gap by an estimated 0.31 eV, and may move the onsets by as much. A solar cell's efficiency could be far from this one.", "The onsets share the error of HSE06's gap. In our tests on 44 magnetic insulators of 3d metals, HSE06 missed the measured gap, mostly an edge of absorption, by 0.7 eV on average, and was usually too wide.", "The remaining notes are on the crystal's structure and ground state.", "In our tests on oxides, the gap in r²SCAN with a U missed measured ones by 0.5 eV on average, and was about as often too wide as too narrow.", "With spin–orbit coupling a gap in r²SCAN+U is usually too narrow, so it needn't be nearer the real one than the gap without.", "r²SCAN+U can choose the wrong magnetic order, or give one to a crystal that really has none."], "caution": "The crystal's structure or ground state is in some doubt; see the notes after the results.", "values": {"refractive_index_at_long_wavelengths": 2.38, "electronic_permittivity": 5.68, "refractive_index_at_589_nm": 2.47, "refractive_index_at_589_nm_by_polarisation": {"across c": 2.48, "along c": 2.44}, "birefringence_at_long_wavelengths": 0.027, "birefringence_at_589_nm": 0.041, "abbe_number": 22, "onset_of_direct_absorption_at_1_per_μm_eV": 3.81, "onset_above_band_gap_eV": 0.5, "onset_of_direct_absorption_at_10_per_μm_eV": 4.31, "direct_absorption_at_589_nm_per_μm": 0, "efficiency_of_an_ideal_solar_cell_0.5_μm_thick_by_direct_absorption_percent": 0.5}, "structure": {"cell": {"a": 5.53, "c": 6.977}, "sites": [["Bi", "3a", 0, 0, 0], ["Cr", "3a", 0, 0, 0.4234], ["O", "9b", 0.1586, 0.8414, 0.2332]], "relaxed_in": "r²SCAN+U (U = 1 eV on Cr)", "starting_structure": "a calculated one from the Open Quantum Materials Database"}, "ground_state": {"method": "r²SCAN+U", "program": "dft", "energy_above_hull_meV_per_atom": 44, "magnetic_order": "antiferromagnetic"}, "notes_on_the_results": {"notes": ["Every transition is moved up by 1.07 eV, which makes the least direct gap 3.37 eV, as in HSE06. The band gap in HSE06 is 3.31 eV, and without phonons nothing is absorbed between the two.", "The transition across r²SCAN+U's least direct gap is weak: its Kane energy 2|p|²/m is 0.03 eV, as a mean over polarisations (0.05 across c and 0.00 along c). The first transition at that point whose mean Kane energy is 1 eV or more lies 1.32 eV higher.", "Direct absorption that is under 1 per μm, but can still matter in a thick piece, begins at the least direct gap of 3.37 eV.", "Some polarisation reaches 1 per μm at 3.77 eV, and at 3.92 eV all of them do, a spread of 0.15 eV. By axis, it is first reached at 3.77 eV across c and 3.92 eV along c.", "Up to 10 eV, the mean ε₂, smoothed by 0.1 eV, has a peak of 11 at 6.8 eV.", "The remaining notes are on the crystal's structure and ground state.", "The crystal's relaxation began in space group Cm with 5 atoms in the primitive cell, and ended within 0.03 Å of the higher symmetry of space group R3m.", "Another structure of this formula, one from the Materials Project in space group Pnma, lies 25 meV per atom below the crystal.", "Another structure of this formula, a measured one (COD 4004038) in space group C2/c, lies 24 meV per atom below the crystal."]}, "run_times": {"this_property": ["HSE06 single point with band energies (10 atoms, 4×4×4 k-mesh, bands at 1 k-point, spin-polarised): 26 s on 16 vCPUs (Intel Xeon).", "r²SCAN+U single point with independent-particle optics (10 atoms, 7×7×7 k-mesh, 86 bands, k·p interpolation between the k-points, spin-polarised): 2.0 min on 4 vCPUs (Intel Xeon).", "r²SCAN+U single point with independent-particle optics (10 atoms, 7×7×7 k-mesh, 1 k-point for the optics, 25 empty bands, spin-polarised): 85 s on 4 vCPUs (Intel Xeon).", "Together these used 21 vCPU-minutes."]}}